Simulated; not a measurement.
{"material": "ZnO with Sc on 8.33% of the cation sites and compensating vacancies on 4.17% of the cation sites, stress-free", "series": ["ZnO with 4 X on cation sites and 2 cation vacancies, in a cell of 48 formula units, stress-free: the element X changes", "ZnO with 2n Sc on cation sites and n cation vacancies, in a cell of 48 formula units, stress-free: the number n changes"], "method": "Plane-wave PAW DFT in our DFT code, with static nuclei, in a neutral periodic cell of 48 formula units, Zn42Sc4O48. Structures were searched with the learned potential PET-MAD, which also proposed the steps, and relaxed on r²SCAN+rVV10's forces at the k-point (¼, ¼, ¼). Values in r²SCAN, PBEsol and LDA are each relaxed again in that functional, on its own lattice, and HSE06's are single points on the r²SCAN+rVV10 structures. Energies, gaps and charges are taken on four k-points that include Γ, after a search for lower electronic states, which also tries spin in the main method, and in the others if the gap is narrow. A gap is between the last filled and the first empty level there, a defect's included. The smooth cutoff is centred at 570 eV, or 510 eV in HSE06. The cell's size and c/a are free, and it keeps its hexagonal shape. The cations are in one fixed quasi-random arrangement. Coordinations are Hoppe's effective ones, with their weighted bond lengths. The dopants' and vacancies' sites aren't searched again in the reversed state, so it can differ in energy. Uniform reversal is a climbing elastic band on which the columns of atoms along c are held in step. The atoms are otherwise free. A barrier is its top over the starting state. That top wasn't tested for a second unstable direction, so a lower way may lie beside it. The polarisation is half the charge that a reversal moves along c, by Berry phases. Those phases, and the images' and the reversed state's energies, are at (¼, ¼, ¼). The steepest slope is the field along c at which the band's own path would run downhill throughout. Nothing is relaxed in a field, so it only estimates the intrinsic coercive field. Real films switch by nuclei and moving walls, at lower fields. The free path holds no atoms, and its barrier depends on the cell's size. It was searched with PET-MAD, on which its way between the saddles rests. The other methods have only the saddle that is highest in the main one.", "known_errors": ["The checks against measurements give mean differences, for r²SCAN+rVV10 unless another method is named. Our marks were set beforehand. A value's is in brackets, and changes between compositions or stresses have to be within 50% of their size, with 80% going the right way.", "The polarisation, against the remanent one of AlScN, AlBN, AlYN, AlGdN, GaScN and ZnMgO films: 7% off on 15 values (mark 10%); the changes are 37% off; 6 of 6 go the right way. This met our marks.", "The steepest slope of a uniform reversal's energy against its polarisation, in stress-free cells, against alloy films' coercive fields: 4.0 times as large on 9 values (mark 50%). This missed our marks. In clamped AlScN it's 6 times. Films switch by nuclei and moving walls.", "That slope's relative changes, against those of coercive fields: the changes are 39% off; 12 of 14 go the right way. This met our marks.", "Barriers have no measured values. Other dopants weren't checked, nor the effects of vacancies.", "VASP's r²SCAN+rVV10 differs by 1% on 6 barriers (of 228 meV per formula unit on average).", "In undoped crystals, on 24 barriers (of 409 meV per formula unit on average), the differences from the RPA are 3% for r²SCAN+rVV10, 4% for r²SCAN, 8% for PBEsol, 4% for LDA and 2% for HSE06.", "The free path is searched twice, the second time harder, and the lower sound one is kept. ", "Our DFT code warns that the Berry phases' mesh is coarse, but 2×2×4 k-points changed 7 polarisations by 0.2% at most.", "Another quasi-random arrangement of the dopants changed 12 uniform barriers by 4% on average, and 19 meV per formula unit at most."], "starting_state": {"r²SCAN+rVV10": {"a_A": 3.266, "c_A": 5.112, "c_over_a": 1.565, "mean_u": 0.3961, "least_and_most_buckling_of_a_column_A": [0.08, 0.59], "volume_per_cation_site_A3": 23.61, "by_element": {"Zn": {"coordination": 4.0, "bond_A": 1.967, "bader_charge_e": 1.29}, "Sc": {"coordination": 4.1, "bond_A": 2.011, "bader_charge_e": 2.04}, "O": {"coordination": 3.8, "bond_A": 1.97, "bader_charge_e": -1.3}}}, "gap_eV": {"r²SCAN+rVV10": 1.57, "HSE06": 2.87}}, "uniform_reversal": {"by the layered hexagonal structure": {"motion": "Each buckled layer flattens, and buckles the other way.", "barrier_meV_per_formula_unit": {"r²SCAN+rVV10": 54.1, "r²SCAN": 63.8, "PBEsol": 66.4, "LDA": 65.8, "HSE06": 73.2}, "polarisation_uC_per_cm2": {"r²SCAN+rVV10": 75.6, "r²SCAN": 76.0, "PBEsol": 77.5, "LDA": 79.0}, "steepest_slope_as_a_field_there_and_back_MV_per_cm": {"r²SCAN+rVV10": [9.7, 9.9], "r²SCAN": [11.1, 11.1], "PBEsol": [11.2, 11.3], "LDA": [11.4, 11.4]}, "reversed_state's_energy_meV_per_formula_unit": {"r²SCAN+rVV10": -3.6, "r²SCAN": -4.5, "PBEsol": -4.9, "LDA": -4.2}, "r²SCAN+rVV10": {"anions'_mean_travel_against_the_cations_A": 1.116, "effective_charge_of_an_anion_over_that_travel_e": -2.0, "images": {"charge_switched_uC_per_cm2": [0.0, 5.7, 12.5, 21.6, 34.1, 51.7, 76.6, 101.9, 119.4, 131.1, 139.5, 146.0, 151.2], "energy_meV_per_formula_unit": [0.0, 3.4, 12.5, 25.3, 39.7, 50.9, 54.3, 48.6, 34.2, 19.1, 6.8, -1.0, -3.6], "largest_force_left_eV_per_A": 0.03}}, "top": {"r²SCAN+rVV10": {"a_A": 3.425, "c_A": 4.463, "c_over_a": 1.303, "mean_u": 0.5043, "least_and_most_buckling_of_a_column_A": [-0.13, 0.02], "volume_per_cation_site_A3": 22.66, "by_element": {"Zn": {"coordination": 4.3, "bond_A": 2.017, "bader_charge_e": 1.31}, "Sc": {"coordination": 4.6, "bond_A": 2.027, "bader_charge_e": 2.04}, "O": {"coordination": 4.2, "bond_A": 2.019, "bader_charge_e": -1.32}}}, "gap_eV": {"r²SCAN+rVV10": 1.7, "HSE06": 2.99}}}}, "lowest_free_path_found": {"search": "PET-MAD relaxed 10 paths, towards 1 reversed state. The one that was kept, by its r²SCAN+rVV10 top, began as the route by the layered hexagonal structure, taken by single columns. It has 18 high summits in PET-MAD, of which r²SCAN+rVV10 refined 1.", "barrier_meV_per_formula_unit": {"r²SCAN+rVV10": 44.5, "r²SCAN": 39.9, "PBEsol": 38.0, "LDA": 44.9, "HSE06": 34.6}, "r²SCAN+rVV10": {"barrier_eV_per_cell": 2.14, "barrier_over_the_lowest_uniform_one": 0.82, "columns_at_the_top": {"under a fifth of the way": 9, "on their way": 3, "over four fifths of the way": 12}}, "top": {"r²SCAN+rVV10": {"a_A": 3.282, "c_A": 5.146, "c_over_a": 1.568, "mean_u": 0.5132, "least_and_most_buckling_of_a_column_A": [-0.61, 0.61], "volume_per_cation_site_A3": 24.01, "by_element": {"Zn": {"coordination": 3.9, "bond_A": 1.964, "bader_charge_e": 1.29}, "Sc": {"coordination": 4.1, "bond_A": 2.0, "bader_charge_e": 2.04}, "O": {"coordination": 3.8, "bond_A": 1.967, "bader_charge_e": -1.3}}}, "gap_eV": {"r²SCAN+rVV10": 1.54, "HSE06": 2.85}}}, "changes": {"from": "ZnO, stress-free", "the barrier to uniform reversal by the layered hexagonal structure, in meV per formula unit": {"r²SCAN+rVV10": -53.5, "r²SCAN": -55.0, "PBEsol": -55.3, "LDA": -58.6, "HSE06": -58.0, "methods_agree_on_the_sign": "yes"}, "the barrier on the lowest free path found, in meV per formula unit": {"r²SCAN+rVV10": -22.4, "r²SCAN": -22.0, "PBEsol": -21.8, "LDA": -22.3, "HSE06": -21.1, "methods_agree_on_the_sign": "yes"}, "the polarisation that reverses by the layered hexagonal structure, in μC/cm²": {"r²SCAN+rVV10": -9.8, "r²SCAN": -8.9, "PBEsol": -8.1, "LDA": -9.3, "methods_agree_on_the_sign": "yes"}}, "r²SCAN+rVV10_structure_at_the_top_by_the_layered_hexagonal_structure": {"cell_A": [[10.274, 0.0, 0.0], [0.0, 11.863, 0.0], [0.0, 0.0, 8.926]], "fractional_positions": {"Zn": "0.9987 0.0006 0.9708; 0.1666 0.2502 0.9697; 0.0009 0.1667 0.2211; 0.1619 0.4160 0.2125; 0.9976 0.0001 0.4736; 0.1648 0.2513 0.4745; 0.0006 0.1675 0.7236; 0.1669 0.4187 0.7285; 0.9979 0.5007 0.9715; 0.1673 0.7476 0.9702; 0.9989 0.6660 0.2208; 0.1628 0.9163 0.2142; 0.9980 0.5000 0.4724; 0.1613 0.7506 0.4728; 0.9996 0.6664 0.7236; 0.1640 0.9156 0.7297; 0.3367 0.9995 0.9699; 0.5032 0.2555 0.0002; 0.3302 0.1669 0.2145; 0.5052 0.2535 0.4464; 0.3368 0.1689 0.7303; 0.3370 0.5027 0.9844; 0.4977 0.7508 0.9623; 0.3311 0.6766 0.2301; 0.5012 0.9144 0.2338; 0.3366 0.6709 0.7083; 0.5048 0.9091 0.7076; 0.6638 0.9990 0.9716; 0.8330 0.2491 0.9705; 0.6714 0.1616 0.2209; 0.8358 0.4122 0.2210; 0.6721 0.0021 0.4723; 0.8352 0.2480 0.4749; 0.6662 0.1644 0.7244; 0.8345 0.4171 0.7251; 0.6636 0.4988 0.9940; 0.8299 0.7483 0.9665; 0.8358 0.9171 0.2194; 0.6702 0.4923 0.4555; 0.8355 0.7507 0.4796; 0.6622 0.6671 0.7086; 0.8331 0.9166 0.7253", "Sc": "0.3322 0.0035 0.4740; 0.5046 0.4150 0.7279; 0.3357 0.4991 0.4476; 0.6611 0.6708 0.2408", "O": "0.0001 0.0013 0.2226; 0.1661 0.2506 0.2234; 0.0021 0.1655 0.4746; 0.1649 0.4160 0.4750; 0.9998 0.0008 0.7247; 0.1682 0.2508 0.7237; 0.0011 0.1669 0.9729; 0.1678 0.4173 0.9707; 0.9987 0.4998 0.2229; 0.1615 0.7531 0.2215; 0.9985 0.6653 0.4732; 0.1624 0.9161 0.4753; 0.0010 0.5004 0.7241; 0.1652 0.7507 0.7246; 0.9982 0.6670 0.9736; 0.1683 0.9183 0.9716; 0.3286 0.9995 0.2336; 0.5010 0.2328 0.2240; 0.3339 0.1731 0.4766; 0.5038 0.4155 0.4920; 0.3328 0.9996 0.7142; 0.5020 0.2469 0.7256; 0.3336 0.1663 0.9718; 0.4989 0.4174 0.9592; 0.3187 0.5086 0.2276; 0.4944 0.7530 0.2136; 0.3185 0.6621 0.4747; 0.5023 0.9322 0.4716; 0.3343 0.5002 0.7198; 0.5014 0.7485 0.7402; 0.3305 0.6656 0.9706; 0.4981 0.9194 0.9745; 0.6693 0.9960 0.2224; 0.8352 0.2473 0.2234; 0.6692 0.1682 0.4761; 0.8367 0.4126 0.4764; 0.6670 0.9982 0.7246; 0.8338 0.2494 0.7248; 0.6671 0.1666 0.9721; 0.8328 0.4154 0.9720; 0.6794 0.5039 0.2242; 0.8347 0.7525 0.2236; 0.6790 0.6582 0.4670; 0.8350 0.9161 0.4750; 0.6711 0.5020 0.7262; 0.8317 0.7494 0.7244; 0.6665 0.6655 0.9824; 0.8335 0.9160 0.9722"}}, "run_times": ["one route's r²SCAN+rVV10 relaxations and elastic bands in our DFT code, with starts and steps from PET-MAD (94 atoms): 609 s on 8 vCPUs (AMD EPYC 9755).", "a search for paths with PET-MAD, and its r²SCAN+rVV10 saddles in our DFT code, 2 runs (94 atoms): 2,255 to 5,636 s each on 16 vCPUs (AMD EPYC 9755).", "r²SCAN+rVV10 single points in our DFT code, with a search for lower electronic states and Bader charges (94 atoms): 966 s on 8 vCPUs (AMD EPYC 9755).", "the phases, bands and saddle relaxed again in r²SCAN, in our DFT code, with steps from PET-MAD (94 atoms): 645 s on 8 vCPUs (AMD EPYC 9755).", "r²SCAN single points in our DFT code, with a search for lower electronic states (94 atoms): 434 s on 8 vCPUs (AMD EPYC 9755).", "the phases, bands and saddle relaxed again in PBEsol, in our DFT code, with steps from PET-MAD (94 atoms): 502 s on 8 vCPUs (AMD EPYC 9755).", "PBEsol single points in our DFT code, with a search for lower electronic states (94 atoms): 130 s on 8 vCPUs (AMD EPYC 9755).", "the phases, bands and saddle relaxed again in LDA, in our DFT code, with steps from PET-MAD (94 atoms): 589 s on 8 vCPUs (AMD EPYC 9755).", "LDA single points in our DFT code, with a search for lower electronic states (94 atoms): 157 s on 8 vCPUs (AMD EPYC 9755).", "HSE06 single points in our DFT code, with a search for lower electronic states (94 atoms): 41 s on one H100.", "r²SCAN+rVV10 single points in our DFT code, with a search for lower electronic states and Berry phases (94 atoms): 768 s on 8 vCPUs (AMD EPYC 9755).", "r²SCAN single points in our DFT code, with a search for lower electronic states and Berry phases (94 atoms): 636 s on 8 vCPUs (AMD EPYC 9755).", "PBEsol single points in our DFT code, with a search for lower electronic states and Berry phases (94 atoms): 141 s on 8 vCPUs (AMD EPYC 9755).", "LDA single points in our DFT code, with a search for lower electronic states and Berry phases (94 atoms): 134 s on 8 vCPUs (AMD EPYC 9755)."]}